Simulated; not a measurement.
{"formula": "Y2ScHfN4", "space_group": "P2/m", "property": "optical response and colour of a metal", "method": {"name": "r²SCAN", "program": "dft", "known_error": "In our tests on 21 metals, its reflectance near 633 nm missed the measured one by 4 percentage points in the median, but by 19 to 28 in copper, TiN and AuAl₂, and in an earlier test by 38 in VN."}, "notes": ["The spectrum is that of independent particles, without local fields or spin–orbit coupling. The free electrons' damping isn't calculated, but taken as 0.1 eV. The transitions between bands are smeared by 0.1 eV, and their lifetimes, which would smooth peaks and dips, are left out.", "A reflectance is a flat surface's at normal incidence, and the colour is that of its mirror reflection in daylight. They and ε are means over polarisations. The film is free-standing and has that mean ε, and the sunlight is AM1.5G. The sphere is far smaller than the wavelength, and a value for a range is a mean over photon energy. The dip is the lowest clear local minimum from 390 to 750 nm, and its place is only rough.", "The lowest plasmon is taken as the first energy at which ε₁ rises through zero with an ε₂ under 2, or under 5 if that zero is sharp. The strongest peak of energy loss can lie far higher."], "values": {"unscreened_plasma_energy_of_free_electrons_eV": 5.01, "least_unscreened_plasma_energy_over_polarisations_eV": 4.87, "polarisation_of_plasmon_and_onset": "none, as they are those of the mean ε", "lowest_plasmon_eV": 1.84, "interband_onset_eV": 0.55, "width_of_clear_window_above_plasmon_eV": 0.79, "reflectance_percent": {"450 nm": 20, "550 nm": 9, "633 nm": 1, "650 nm": 3}, "permittivity_at_633_nm": {"ε1": 1.1, "ε2": 0.43}, "dip_in_reflectance": {"wavelength_nm": 630, "reflectance_percent": 1}, "interband_ε2": {"0.5 eV": 0.38, "0.75 eV": 2.7, "1 eV": 0.61, "1.25 eV": 0.23, "1.5 eV": 0.15, "2 eV": 0.1, "3 eV": 2.7, "5 eV": 4.1}, "colour_CIELAB": {"L*": 35, "a*": -5, "b*": -29, "C*": 29}, "sunlight_absorbed_by_an_opaque_piece_percent": 48, "daylight_through_a_10_nm_film_percent": 94, "width_of_hyperbolic_range_eV": 0.0, "absorption_of_a_small_sphere_in_water_um2_per_um3": {"400 to 700 nm": 4.2, "700 to 1350 nm": 36}, "mean_interband_ε2_from_800_to_2500_nm": 0.95}, "structure": {"cell": {"a": 5.725, "b": 3.308, "c": 5.772, "beta": 109.24}, "sites": [["Y", "1a", 0, 0, 0], ["Y", "1e", 0.5, 0.5, 0], ["Sc", "1f", 0, 0.5, 0.5], ["Hf", "1g", 0.5, 0, 0.5], ["N", "2m", 0.2486, 0, 0.7306], ["N", "2n", 0.2611, 0.5, 0.2714]], "relaxed_in": "r²SCAN", "starting_structure": "a calculated one from the Alexandria database"}, "ground_state": {"method": "r²SCAN", "program": "dft", "energy_above_hull_meV_per_atom": 20, "magnetic_order": "none"}, "notes_on_the_results": {"notes": ["The free electrons' plasma energy is 5.01 eV (5.1 at 50° from c, 5.1 along b and 4.9 at 31° from a). With the transitions between bands, the lowest plasmon lies at 1.84 eV, where the mean ε₁ rises through zero and ε₂, with the free electrons' part, is 0.51.", "Up to 8 eV, the mean ε₂ of the transitions between bands has local peaks of 3.0 at 0.7 eV and 5.4 at 3.4 eV. It first reaches 1 at 0.55 eV. It stays under 1 from the plasmon up to 2.63 eV, which is a clear window of 0.79 eV.", "Between 0.5 and 5 eV, a small sphere of it in water absorbs with its most prominent peak at 1.54 eV, where its cross-section for each volume is 198 μm² per μm³ and ε is −3.7 + 0.77i for the polarisation that absorbs most. The sphere's plasmon needs ε₁ near −3.5 and a small ε₂."]}, "run_times": {"this_property": ["r²SCAN single point with independent-particle optics (8 atoms, 616 k-points, 308-point k-mesh for the optics, 95 bands, k·p interpolation between the k-points): 90 s on 4 vCPUs (AMD EPYC)."]}}